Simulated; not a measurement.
{"formula": "Eu2O2(SO4)", "space_group": "C2/c", "property": "orbital make-up of the electronic states", "method": {"name": "r²SCAN, with Löwdin's projections of the states", "program": "our DFT code", "known_error": "In our tests on 61 crystals, our DFT code and VASP agreed within 0.05 eV on a centre and 1 point on a share nine times in ten, but another choice of orbitals often changes a share by 10 to 60% of itself, and typically moves a centre by 0.1 eV, or by 0.3 for an early metal's d and 0.7 for a metal's p."}, "notes": ["Our DFT code projects the states on free atoms' orbitals, made orthogonal by Löwdin's method, and our own script averages over energy, so counts and shares are approximate.", "A shell's centre is the mean energy of the middle 80% of its filled states, over all its element's atoms, and its marks are the means around their 10% and 90% points. Its count includes its share of the bonds, so a formally empty shell has one too.", "What a shell has below the lowest energy that is counted, as in the 2s bands of N, O and F, is left out, so its count can be short.", "Energies are from the Fermi level, and states are counted down to −12 eV. A shell may have gaps between its marks, so its centre is a mean and needn't be a level. Weight in a distant band can pull a mark far out, and the centre too.", "Densities of states are of both spins, and are converged to about 5%, except beside narrow peaks and in dips. Those at the Fermi level are averaged over about 0.1 eV, so beside a steep edge they take in its tail.", "The rest of the states lies in shells that aren't named, such as most elements' outer s, or in no orbital, as between the atoms. Most metals' empty p shells aren't projected on, so their neighbours' counts and shares take in part of that weight.", "The d shell of Eu is wide enough to take in part of the neighbours' states, so its weight in the filled states and at the Fermi level can be too high.", "These states are calculated without spin–orbit coupling, which would split Eu 4f.", "The remaining notes are on the crystal's structure and ground state.", "r²SCAN can make the volume of a compound of divalent Eu 5% too small. It also binds trivalent Eu too weakly, by about 0.6 eV for each Eu atom beyond its usual error, in our test against measurement.", "r²SCAN can choose the wrong magnetic order in a metal."], "caution": "The crystal's structure or ground state is in some doubt; see the notes after the results.", "structure": {"cell": {"a": 13.846, "b": 4.181, "c": 8.109, "beta": 107.41}, "sites": [["Eu", "8f", 0.1682, 0.0098, 0.0835], ["S", "4e", 0, 0.4477, 0.25], ["O", "8f", 0.0008, 0.2378, 0.3984], ["O", "8f", 0.0921, 0.3543, 0.7955], ["O", "8f", 0.2459, 0.4813, 0.6229]], "relaxed_in": "r²SCAN", "starting_structure": "a measured one from the Crystallography Open Database"}, "values": {"filled_shells": {"Eu 5d": {"electrons_per_atom": 1.1, "centre_eV": -3.15, "lower_mark_eV": -7.0, "upper_mark_eV": -1.5}, "Eu 4f": {"electrons_per_atom": 6.2, "centre_eV": -1.18, "lower_mark_eV": -2.0, "upper_mark_eV": -0.6}, "S 3p": {"electrons_per_atom": 1.2, "centre_eV": -7.51, "lower_mark_eV": -8.0, "upper_mark_eV": -5.9}, "O 2p": {"electrons_per_atom": 4.8, "centre_eV": -3.32, "lower_mark_eV": -7.3, "upper_mark_eV": -1.3}}, "states_at_the_fermi_level_per_eV_per_atom": 0.11, "mean_states_per_eV_per_atom_in_ranges_from_the_fermi_level": {"−1.5 to 0 eV": 0.95, "−0.3 to 0 eV": 0.18, "0 to 0.3 eV": 0.42, "0 to 1.5 eV": 0.15}, "shares_at_the_fermi_level_percent": {"Eu 4f": 81, "O 2p": 15, "Eu 5d": 2, "the rest": 1}, "states_at_the_fermi_level_per_eV_per_atom_of_its_element": {"Eu 5d": 0.011, "Eu 4f": 0.39, "S 3p": 0.001, "O 2p": 0.024}}, "ground_state": {"method": "r²SCAN", "program": "our DFT code", "energy_above_hull_meV_per_atom": 0, "magnetic_order": "ferromagnetic", "kind_of_order_is_decided_in_this_method": false}, "notes_on_the_results": {"notes": ["Within 1.5 eV of the Fermi level the density of states, per eV and atom and averaged over about 0.1 eV, is highest (1.99) at the lower end of that range. Within 1.5 eV of the Fermi level it is lowest (0.000) at the upper end of that range.", "The remaining notes are on the crystal's structure and ground state.", "Its Eu has a moment of about 6 μB, which marks it as trivalent, or nearly so. The real trivalent ion has no moment in its ground state, since its orbital moment, which is left out here, cancels its spin. r²SCAN also puts its one empty majority-spin 4f level at or just above the Fermi level, which closes any real gap or makes it far too narrow.", "The magnetic order is undecided, since the lowest states are too close to rank with confidence.", "r²SCAN puts europium's filled 4f states too high, which often closes a gap, and then makes its magnetic order unreliable. In that functional the crystal's electrons nearly fill whole bands, so the real one may well be a semiconductor."]}, "run_times": {"this_property": ["Our DFT code, r²SCAN single point with density of states (18 atoms, 405 k-points, 2,601-point k-mesh for the density of states, spin-polarised): 5.6 min on 16 vCPUs (AMD EPYC)."]}}